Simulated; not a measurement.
{"formula": "Y(CN2)F", "space_group": "P2_1/m", "property": "effective masses", "method": {"name": "r²SCAN without spin–orbit coupling or phonons, as the bare bands' conductivity masses, averaged over each edge's carriers at 300 K", "program": "The DFT code and BoltzTraP2 26.3.1", "known_error": "In our tests against HSE06 with spin–orbit coupling, r²SCAN's mean masses were 8% off for the electrons of 12 semiconductors and 13% off for the holes of nine, which were mostly too light."}, "notes": ["A carrier's mass is the harmonic mean over directions.", "The distance to the next band is the least at one k-point, among the states within 0.1 eV of the edge.", "Values are capped at 50 mₑ. A heavier mass is only rough, and the interpolation's noise can make it far too light.", "Coordinates of k are in the reciprocal axes of the conventional cell.", "The remaining notes are on the crystal's structure and ground state.", "The gap in r²SCAN is typically 20 to 30% too narrow, by our tests."], "values": {"electron_mass_mₑ": 1.2, "electron_masses_by_direction_mₑ": {"along b": 0.67, "at 6° from [101]": 1.6, "at 4° from [10−1]": 2.7}, "electron_density_of_states_mass_mₑ": 1.6, "effective_density_of_conduction_states_at_300_K_per_cm3": 4.9e+19, "conduction_bottom_at": "zone-boundary point k = (0.5, 0, 0)", "distance_to_the_next_conduction_band_eV": 0.62, "hole_mass_mₑ": 0.92, "hole_masses_by_direction_mₑ": {"along a": 0.46, "along b": 0.91, "normal to the ab plane": "over 50"}, "hole_density_of_states_mass_mₑ": 2.4, "effective_density_of_valence_states_at_300_K_per_cm3": 9.4e+19, "valence_top_at": "zone-boundary point k = (0.5, 0, −0.5)", "distance_to_the_next_valence_band_eV": 0.04}, "structure": {"cell": {"a": 5.421, "b": 3.504, "c": 6.452, "beta": 97.38}, "sites": [["Y", "2e", 0.1443, 0.25, 0.2687], ["C", "2e", 0.3517, 0.25, 0.8318], ["N", "2e", 0.1381, 0.25, 0.8803], ["N", "2e", 0.5595, 0.25, 0.7831], ["F", "2e", 0.8346, 0.25, 0.4867]], "relaxed_in": "r²SCAN", "starting_structure": "a calculated one from the Alexandria database"}, "ground_state": {"method": "r²SCAN", "program": "dft", "energy_above_hull_meV_per_atom": 12, "magnetic_order": "none"}, "notes_on_the_results": {"notes": ["The valence band comes within 0.02 eV of its top at the zone-boundary point k = (0.5, 0, 0) too.", "Holes, whose edge lies at the zone-boundary point k = (0.5, 0, −0.5): 0.46 mₑ along a, 0.91 along b and 94 normal to the ab plane, with a harmonic mean of 0.92. Their band comes within 0.02 eV of that edge at the zone-boundary point k = (0.5, 0, 0), where the gap counts as direct. Their density-of-states mass, with all bands and valleys, is 2.41 mₑ. At the edge's own wavevector, the next band lies 0.14 eV lower. Among the states within 0.1 eV of the edge, that vertical distance falls to about 0.04 eV."]}, "run_times": {"this_property": ["r²SCAN single point with band energies, 2 runs (10 atoms, 80 k-points): 6 s (bands at 1 k-point) and 13 s (bands at 124 k-points) on 4 vCPUs (AMD EPYC).", "r²SCAN single point with band energies, 4 runs (10 atoms, 80 k-points): from 6 s (bands at 285 k-points) to 8 s (bands at 320 k-points) on 16 vCPUs (AMD EPYC), summing to 27 s.", "BoltzTraP2, band interpolation and Boltzmann transport (10 atoms, 3 bands, 637 irreducible k-points): 8 s on 4 vCPUs (Intel Xeon).", "Together these used 9.0 vCPU-minutes."]}}